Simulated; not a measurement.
{"formula": "BaFe2Se3", "space_group": "Pnma", "property": "sound speeds, the Debye temperature, and rough estimates of the thermal conductivity", "method": {"name": "Christoffel's equation for sound, starting from the crystal as relaxed in optB86b-vdW", "program": "VASP 6.6.1", "in_general": "The elastic constants, from strained cells in the ground state's own method, give the speeds and the Debye temperature. Cahill's model gives the conductivity of a glass, and Slack's formula a rough one for the crystal, with no scattering calculated and the anharmonicity guessed from Poisson's ratio. In our test on 51 measured crystals, with r²SCAN's elastic constants, Slack's was typically off by a factor of 2.6, either way. The ground state's own program gives the stresses. Our own scripts fit the elastic constants to them, and apply the published formulas.", "caveats": ["The ground state's runs didn't search the filling of the open d or f shell, so a state of lower energy, perhaps with a gap, may have been missed."]}, "structure": {"cell": {"a": 11.577, "b": 5.354, "c": 9.044}, "sites": [["Ba", "4c", 0.1838, 0.25, 0.0254], ["Fe", "8d", 0.0069, 0.0016, 0.3499], ["Se", "4c", 0.1186, 0.25, 0.5102], ["Se", "4c", 0.3532, 0.25, 0.7337], ["Se", "4c", 0.3955, 0.25, 0.3134]], "relaxed_in": "optB86b-vdW", "starting_structure": "a measured one from the Crystallography Open Database"}, "values": {"longitudinal_sound_speed_of_a_polycrystal_in_km/s": null, "shear_sound_speed_of_a_polycrystal_in_km/s": null, "Debye_mean_of_the_sound_speeds_in_km/s": null, "highest_sound_speed_in_any_direction_in_km/s": null, "lowest_sound_speed_in_any_direction_in_km/s": null, "acoustic_impedance_of_a_polycrystal_in_MRayl": null, "Debye_temperature_from_the_elastic_constants_in_K": null, "least_lattice_thermal_conductivity_at_300_K_by_Cahill's_model_in_W/(m_K)": null, "lattice_thermal_conductivity_at_300_K_by_Slack's_formula_in_W/(m_K)": null}, "notes_on_the_results": {"notes": ["Sound, from the elastic constants by VASP's optB86b-vdW: not settled. The unstrained cell, against which a magnet's strained cells are checked, couldn't be calculated."]}, "run_times": {"this_calculation": ["The learned potential PET-OMat, finite-difference Hessian to precondition DFT's relaxation, 9 runs (48 atoms): 15 to 18 s each on 4 vCPUs (AMD EPYC), summing to 2.4 min.", "VASP, optB86b-vdW relaxation in a fixed cell for the elastic constants, 8 runs (48 atoms, 81 k-points, spin-polarised): from 6.6 h (6 steps) to 16 h (7 steps) on 32 vCPUs, summing to 85 h.", "VASP, optB86b-vdW relaxation in a fixed cell for the elastic constants, unfinished (48 atoms, 81 k-points, spin-polarised): 5.0 h on 32 vCPUs (AMD EPYC).", "VASP, optB86b-vdW single point for the elastic constants (48 atoms, 81 k-points, spin-polarised): 98 min on 32 vCPUs (AMD EPYC).", "Together these used 2938 vCPU-hours."]}}